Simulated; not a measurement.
{"formula": "Zr2Pd4Au3", "space_group": "C2/m", "property": "orbital make-up of the electronic states", "method": {"name": "r²SCAN, with Löwdin's projections of the states", "program": "our DFT code", "known_error": "In our tests on 61 crystals, our DFT code and VASP agreed within 0.05 eV on a centre and 1 point on a share nine times in ten, but another choice of orbitals often changes a share by 10 to 60% of itself, and typically moves a centre by 0.1 eV, or by 0.3 for an early metal's d and 0.7 for a metal's p."}, "notes": ["Our DFT code projects the states on free atoms' orbitals, made orthogonal by Löwdin's method, and our own script averages over energy, so counts and shares are approximate.", "A shell's centre is the mean energy of the middle 80% of its filled states, over all its element's atoms, and its marks are the means around their 10% and 90% points. Its count includes its share of the bonds, so a formally empty shell has one too.", "Energies are from the Fermi level, and states are counted down to −12 eV, or −17 for Zr 4d. A shell may have gaps between its marks, so its centre is a mean and needn't be a level. Weight in a distant band can pull a mark far out, and the centre too.", "Densities of states are of both spins, and are converged to about 5%, except beside narrow peaks and in dips. Those at the Fermi level are averaged over about 0.1 eV, so beside a steep edge they take in its tail.", "The rest of the states lies in shells that aren't named, such as most elements' outer s, or in no orbital, as between the atoms. Most metals' empty p shells aren't projected on, so their neighbours' counts and shares take in part of that weight.", "These states are calculated without spin–orbit coupling, which would split Au 5d."], "values": {"filled_shells": {"Zr 4d": {"electrons_per_atom": 2.9, "centre_eV": -2.96, "lower_mark_eV": -6.1, "upper_mark_eV": -0.4}, "Pd 4d": {"electrons_per_atom": 9.3, "centre_eV": -3.04, "lower_mark_eV": -5.2, "upper_mark_eV": -1.6}, "Au 5d": {"electrons_per_atom": 9.6, "centre_eV": -4.95, "lower_mark_eV": -6.1, "upper_mark_eV": -2.5}}, "states_at_the_fermi_level_per_eV_per_atom": 0.42, "mean_states_per_eV_per_atom_in_ranges_from_the_fermi_level": {"−1.5 to 0 eV": 0.53, "−0.3 to 0 eV": 0.44, "0 to 0.3 eV": 0.44, "0 to 1.5 eV": 0.39}, "shares_at_the_fermi_level_percent": {"Zr 4d": 41, "Pd 4d": 18, "Au 5d": 6, "the rest": 35}, "states_at_the_fermi_level_per_eV_per_atom_of_its_element": {"Zr 4d": 0.78, "Pd 4d": 0.17, "Au 5d": 0.074}}, "structure": {"cell": {"a": 9.041, "b": 4.05, "c": 8.675, "beta": 107.36}, "sites": [["Zr", "4i", 0.3304, 0, 0.7773], ["Pd", "4i", 0.0019, 0, 0.3262], ["Pd", "4i", 0.3334, 0, 0.1076], ["Au", "2a", 0, 0, 0], ["Au", "4i", 0.3354, 0, 0.4421]], "relaxed_in": "r²SCAN", "starting_structure": "a calculated one from the Alexandria database"}, "ground_state": {"method": "r²SCAN", "program": "our DFT code", "energy_above_hull_meV_per_atom": 7, "magnetic_order": "none"}, "notes_on_the_results": {"notes": ["Within 1.5 eV of the Fermi level the density of states, per eV and atom and averaged over about 0.1 eV, is highest (0.96) at the lower end of that range. Within 1.5 eV of the Fermi level it is lowest (0.24) at +1.30 eV."]}, "run_times": {"this_property": ["Our DFT code, r²SCAN single point with density of states (9 atoms, 500 k-points, 2,592-point k-mesh for the density of states): 50 s on 16 vCPUs (AMD EPYC)."]}}